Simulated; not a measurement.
{"title": "H₂O breaking the Si–N back bond of (*N)₂Si(OH)₂, with a second H₂O as the proton's relay, on amorphous Si₃N₄ with 4.3 NH₂ and 4.3 NH per nm² (after 1 H₂O), at site 1", "sort": "cleavage of a back bond", "process": "chemical etching, by neutral molecules or atoms in a vacuum, with no ions, light or solvent", "equation": "(*N)₂Si(OH)₂ + H₂O(g) + H₂O(g) → (*N)Si(OH)₃ + *NH + H₂O(g)", "notation": "A star marks an atom that is bound to the rest of the solid, a dot a dangling bond, and (g) one molecule or atom in the gas.", "surface": "amorphous Si₃N₄ with 4.3 NH₂ and 4.3 NH per nm². On the reacting Si atom, OH took the place of NH₂. The surface had already been through (*N)₃Si(OH) + H₂O(g) → (*N)₂Si(OH)₂ + *NH. Each earlier step gave the lowest such product that a search found, whatever its barrier. The values are those of this slab's site 1 alone, and a glass's other sites can differ widely, even with the same formula.", "molecules": ["H₂O, water"], "series": [{"series": "A molecule breaks one of a surface atom's bonds (the etchant: H₂O; the surface: amorphous Si₃N₄ with 4.3 NH₂ and 4.3 NH per nm²; the site: 1; the bond: to *N (a back bond); the atom's end groups: (OH)₂; the atom's bonds to the solid: 2; the earlier steps: 1 × H₂O)", "what_changes": "the proton's relay", "here": "H₂O"}, {"series": "A molecule breaks one of a surface atom's bonds (the etchant: H₂O; the proton's relay: H₂O; the atom's end groups: (OH)₂; the atom's bonds to the solid: 2; the earlier steps: 1 × H₂O; the kind of bond: one to the solid)", "what_changes": "the surface and its site, and where an atom has unlike bonds the one that breaks", "here": "amorphous Si₃N₄ with 4.3 NH₂ and 4.3 NH per nm²; site 1; (*N)₂Si(OH)₂; bond to *N (a back bond)"}, {"series": "A molecule breaks one of a surface atom's bonds (the etchant: H₂O; the proton's relay: H₂O; the surface: amorphous Si₃N₄ with 4.3 NH₂ and 4.3 NH per nm²; the site: 1; the atom's end groups at first: (OH); the kind of bond: one to the solid; the earlier steps' gas: H₂O)", "what_changes": "the number of earlier steps on that atom", "here": "1, (*N)₂Si(OH)₂, bond to *N (a back bond)"}], "method": {"slab": "The slab was cut from a glass that learned NEP potentials quenched from the melt, and that r²SCAN+rVV10 relaxed to zero stress. Its lower part is held, and the cut bonds there are capped with H. The learned PET-MAD-S 1.6 annealed both the glass and the slab's top, and r²SCAN+rVV10 then chose among several forms. For this record DFT relaxed all but the 39 held atoms of the slab's 107 (Si₃₁N₄₅H₂₉O₂), in a periodic cell of 10.73 by 10.87 Å at 87° (1.16 nm²) that is 27.5 Å high. The cell's sides and the held atoms' places were set beforehand, with our DFT code, another plane-wave PAW code.", "dft": "Plane-wave PAW DFT in VASP 6.6.1, with a cutoff of 500 eV, the Γ point alone, Gaussian smearing of 0.01 eV and a dipole correction. Each gas is one molecule in a box, at the same cutoff. The PAW datasets are VASP's H_GW, N_GW_new, O_GW_new and Si, whose projectors are applied in real space on slabs. Structures were converged on r²SCAN+rVV10's own forces, to 0.03 eV/Å unless a doubt says otherwise, by our optimiser, in which a learned potential only chooses the next point. Each energy is then a single point from a fresh start, with its total moment held at a whole number. Where a closed shell on a slab had orbitals that polarise easily, or a narrow gap, a start with opposed moments was tried too, and a triplet if that won, if the gap was narrow or, in r²SCAN+rVV10, if one atom had filled and empty levels close together. A molecule with a small gap was tried at other total moments. Other methods began from r²SCAN+rVV10's moments, and on a slab kept an open shell's total. The lowest state is given, and that search can miss a lower one. The values in HSE06-D3(BJ), rev-vdW-DF2 and RPBE are such single points on r²SCAN+rVV10's structures, and not those methods' own minima or saddles. RPBE has no dispersion term, so can put a state that dispersion binds, as it does a large adsorbed molecule, far too high. Short launches in RPBE start each run, seed its spins, and print the charges of r²SCAN+rVV10's orbitals, which they then hold still. Their energies and forces, of which VASP can warn, aren't used. HSE06's exact exchange is on VASP's coarser grid (PRECFOCK = Fast), which by an estimate puts about 1% of such cases off by 0.02 to 0.05 eV, or over 10% of a small value.", "search": "Paths were searched with the potential PET-MAD (PET-MAD-S 1.6, learned from r²SCAN without spin), with D3(BJ) added. From 2 choices of reacting atoms it relaxed 179 poses with the bonds half made, tried to climb from 36 of them to saddles, and drove the bonds from 16 other starts, and found 14 paths, repeats included. 5 of the lowest paths were then tried in DFT. The record gives one that runs downhill from the gas if there is one, and otherwise the lowest, preferring those without side reactions. Each saddle has a negative curvature in DFT, and was followed down on both sides. A lower path, or another reaction altogether, may exist. Any barrier between the gas and the path's start wasn't searched for in DFT. Beside those counts, a second search from 40 new starts, with another learned potential, offered DFT two further paths. The lowest product was also sought by a second search, from new starts. Adsorbed forms were then sought again, by 238 relaxations on PET-MAD, this time also keeping those in which a proton passes to a base. DFT relaxed none of the new forms.", "zero_point_terms": "They are harmonic, from the vibrations of 15 atoms at and around the reacting bonds, with all the others held. DFT's are from central differences of 0.03 Å, which soften the turning of an X–H, so that a free H₂'s or HF's reads up to about 200i cm⁻¹. "}, "known_errors": ["Where 17 saddles from the same search were set against experiments, mostly for small molecules on silicon and metals, r²SCAN+rVV10's energy from the gas was off by 0.38 eV on average (70% of their mean size), and too low in 16. Against seven measured activation energies of eliminations from silanes, halodisilanes and germanes in the gas, r²SCAN+rVV10 with zero-point terms was off by 0.18 eV on average (8%), and missed our mark on the changes between like reactions (0.28 eV off, or about 100% of their mean size). On those molecules ωB97M-V (7%) and CCSD(T) (5%) met our marks. The highest step of one atom's removal didn't predict the measured activation energies of eight whole etches of Si and SiO₂, and missed our mark. Three of those, all by halogens or their atoms, had a stage for which no path to a stable product was found, and the other five were off by 0.8 eV on average (about 80%). These checks, and any counts of repeated searches, are from calculations in our DFT code, another code. The quickest 26 of 28 steps that were searched afresh in both codes had the same sort of outcome, though in one a search found only a part of the path. Their r²SCAN+rVV10 barriers and other energies differed by a mean 0.018 eV (under 2%), and by at most 0.05 eV but for two reaction energies (0.13 and 0.28 eV), whose searches probably found different products. The other 2 weren't compared.", "In a random 44 steps with a whole barrier, a harder search from another seed moved that by a mean 0.04 eV (3%), and lowered no highest saddle by over 0.05 eV, but in two it found only a barrier 0.3 or 0.5 eV (5 or 48%) higher. Of eight with a partial or stray path, it lowered one by 1.05 eV (75% of those barriers' mean). Of 11 with no barrier, it gave a saddle in one. ", "Energies are electronic ones, extrapolated to no smearing, with no zero-point, thermal or entropy terms and no spin–orbit coupling. They hold for this slab and coverage, and the slab's size wasn't varied for this case.", "A lower adsorbed form may still lie nearby. ", "A surface that earlier steps prepared may not be in its lowest form. "], "doubts": ["This is one patch of 1.2 nm² of one glass, whose sites differ from each other and from other patches'. Its top has tetrahedra that share an edge, which may be unusually reactive."], "reacting_bonds": {"mechanism_searched": "The reacting Si atom gains OH, and the N atom from which it parts gains H. The proton goes by way of a second H₂O, which takes it and gives up one of its own.", "site_and_mechanism": "by a relay", "bonds_to_form": ["Si71–O108", "O111–H109", "N70–H112"], "bonds_to_break": ["O108–H109", "O111–H112", "Si71–N70"]}, "outcome": "Three saddles were found on the path.", "values": [{"quantity": "barrier", "definition": "The energy of saddle 3 less that of the adsorbed complex. It's the path's largest rise from a minimum to a later saddle. The path itself starts 0.15 eV above the latter, and no barrier between those two was calculated.", "eV": {"r²SCAN+rVV10": 1.38, "HSE06-D3(BJ)": 1.49, "rev-vdW-DF2": 1.35, "RPBE": 1.34}, "agreement": "The slab's 3 methods with dispersion span 0.14 eV, or 10% of r²SCAN+rVV10's value.", "zero_point_term_to_add_eV": {"r²SCAN+rVV10": 0.0}}, {"quantity": "saddle's energy from the gas", "definition": "The energy of saddle 3 less that of the reactants apart. It's negative where the saddle lies below the gas's level.", "eV": {"r²SCAN+rVV10": 0.17, "HSE06-D3(BJ)": 0.35, "rev-vdW-DF2": 0.24, "RPBE": 1.01}, "agreement": "The slab's 3 methods with dispersion agree on the sign, and span 0.18 eV, or 106% of r²SCAN+rVV10's value. RPBE, without dispersion, has the same sign as r²SCAN+rVV10.", "zero_point_term_to_add_eV": {"r²SCAN+rVV10": 0.2}}, {"quantity": "reverse barrier", "definition": "The energy of saddle 3 less that of the path's end. It's the largest such rise on the way back from the path's end.", "eV": {"r²SCAN+rVV10": 0.93, "HSE06-D3(BJ)": 0.91, "rev-vdW-DF2": 0.79, "RPBE": 0.88}, "agreement": "The slab's 3 methods with dispersion span 0.14 eV, or 15% of r²SCAN+rVV10's value.", "zero_point_term_to_add_eV": {"r²SCAN+rVV10": 0.0}}, {"quantity": "adsorption energy", "definition": "The energy of the adsorbed complex less that of the reactants apart. It's negative where the gas binds, before it reacts. Only places near the reacting sites were searched.", "eV": {"r²SCAN+rVV10": -1.21, "HSE06-D3(BJ)": -1.14, "rev-vdW-DF2": -1.11, "RPBE": -0.33}, "agreement": "The slab's 3 methods with dispersion agree on the sign, and span 0.10 eV, or 8% of r²SCAN+rVV10's value. RPBE, without dispersion, has the same sign as r²SCAN+rVV10.", "zero_point_term_to_add_eV": {"r²SCAN+rVV10": 0.21}}, {"quantity": "reaction energy", "definition": "The energy of the products apart less that of the reactants apart. It's negative where the step releases energy. The surface after was relaxed from this path's end, and may not be in its lowest form.", "eV": {"r²SCAN+rVV10": -0.36, "HSE06-D3(BJ)": -0.23, "rev-vdW-DF2": -0.21, "RPBE": 0.15}, "agreement": "The slab's 3 methods with dispersion agree on the sign, and span 0.15 eV, or 42% of r²SCAN+rVV10's value. RPBE, without dispersion, has the opposite sign to r²SCAN+rVV10.", "zero_point_term_to_add_eV": {"r²SCAN+rVV10": 0.11}}, {"quantity": "reaction energy to the lowest product found", "definition": "The same equation's energy, to the lowest product of a separate search over sites and conformers, which a learned potential proposed and DFT relaxed. No path to that product was calculated. This case's series take this value. Its route or site: by a relay. In it N66 is bonded to H112, Si63 and Si51; Si71 is bonded to O103, O108, O105 and N70; O108 is bonded to H110 and Si71; H112 is bonded to N66.", "eV": {"r²SCAN+rVV10": -1.45, "HSE06-D3(BJ)": -1.37, "rev-vdW-DF2": -1.32, "RPBE": -1.17}, "agreement": "The slab's 3 methods with dispersion agree on the sign, and span 0.13 eV, or 9% of r²SCAN+rVV10's value. RPBE, without dispersion, has the same sign as r²SCAN+rVV10."}, {"quantity": "reaction energy before anything leaves", "definition": "The energy of the path's end less that of the reactants apart.", "eV": {"r²SCAN+rVV10": -0.76, "HSE06-D3(BJ)": -0.56, "rev-vdW-DF2": -0.56, "RPBE": 0.13}, "agreement": "The slab's 3 methods with dispersion agree on the sign, and span 0.20 eV, or 26% of r²SCAN+rVV10's value. RPBE, without dispersion, has the opposite sign to r²SCAN+rVV10.", "zero_point_term_to_add_eV": {"r²SCAN+rVV10": 0.21}}, {"quantity": "desorption energy of what leaves", "definition": "The energy of the products apart less that of the path's end. It includes the surface's relaxation afterwards, and no barrier to it was searched for. In r²SCAN+rVV10 its surface after the step lies 1.08 eV above the lowest product found, so a better way to the gas may need up to that much less.", "eV": {"r²SCAN+rVV10": 0.39, "HSE06-D3(BJ)": 0.34, "rev-vdW-DF2": 0.35, "RPBE": 0.02}, "agreement": "The slab's 3 methods with dispersion agree on the sign, and span 0.05 eV, or 13% of r²SCAN+rVV10's value.", "zero_point_term_to_add_eV": {"r²SCAN+rVV10": -0.1}}], "rate_constants": {"about": "log₁₀ of rates in s⁻¹ over one saddle at one site, by harmonic transition-state theory. Each takes its method's energies, and r²SCAN+rVV10's quantum vibrations of the atoms that the zero-point terms cover, with those under 50 cm⁻¹ raised to that. The spread is that of the methods with dispersion. It isn't the whole error, since tunnelling, other paths, anharmonic motion and the other atoms' entropy are left out. None is given where a barrier is too low for the theory, or from a molecule that the method binds by under 3kT. They haven't been checked against measurements, and aren't rates of growth or etching.", "tables": [{"of": "From the adsorbed complex over saddle 3. The molecule can desorb instead, so this doesn't rank gases by how readily they react.", "rates": [{"celsius": 25, "log10_per_second": {"r²SCAN+rVV10": -10.7, "HSE06-D3(BJ)": -12.4, "rev-vdW-DF2": -10.2, "RPBE": -10.0}, "spread_in_decades": 2.2}, {"celsius": 250, "log10_per_second": {"r²SCAN+rVV10": -0.5, "HSE06-D3(BJ)": -1.5, "rev-vdW-DF2": -0.2, "RPBE": null}, "spread_in_decades": 1.3}, {"celsius": 600, "log10_per_second": {"r²SCAN+rVV10": 4.9, "HSE06-D3(BJ)": 4.3, "rev-vdW-DF2": 5.1, "RPBE": null}, "spread_in_decades": 0.8}]}, {"of": "Backwards from the path's end over saddle 3. The molecule can desorb instead, so this doesn't rank gases by how readily they react.", "rates": [{"celsius": 25, "log10_per_second": {"r²SCAN+rVV10": -3.5, "HSE06-D3(BJ)": -3.1, "rev-vdW-DF2": -1.1, "RPBE": null}, "spread_in_decades": 2.4}, {"celsius": 250, "log10_per_second": {"r²SCAN+rVV10": 3.3, "HSE06-D3(BJ)": 3.5, "rev-vdW-DF2": 4.7, "RPBE": null}, "spread_in_decades": 1.4}, {"celsius": 600, "log10_per_second": {"r²SCAN+rVV10": 7.0, "HSE06-D3(BJ)": 7.1, "rev-vdW-DF2": 7.8, "RPBE": null}, "spread_in_decades": 0.8}]}]}, "states": {"about": "All of these are r²SCAN+rVV10's, unless a key names another method. An atom's number is its place in the cell, and a bonded neighbour is any atom within about 1.3 times the sum of the covalent radii, which at a saddle can be a mere contact. Energies count from the surface before the step, with any arriving gas far away. An imaginary wavenumber is from DFT's curvature along a direction that the optimiser's model gave, so its size is roughly a lower limit. Stiff vibrations are the harmonic ones above 1300 cm⁻¹, of the atoms around the reacting bonds alone. A slab's gap and edges are those of the whole thin slab at its k-points, surface states and underside included, so they aren't the material's own. Where a molecule has no bound empty level, its LUMO is a state of its box. The dipole is the whole cell's, and is positive where its positive end is on top. Bader's charges are from VASP's smooth valence density, in basins that critic2 found, and in tests lay up to 0.23 e from those of our DFT code (about 6% of Si's, and 10% of H's). ", "in_order": [{"state": "the surface before the step", "is": "a minimum", "lengths_Å": {"Si71–N70": 1.74}, "stiff_vibrations_per_cm": [3649, 3814], "bonded_neighbours_Å": {"N70": "Si71 1.74, Si69 1.74, Si60 1.76", "Si71": "O105 1.65, O103 1.66, N70 1.74, N66 1.74"}, "bader_charges_e": {"N70": -2.33, "Si71": 3.15}, "gap_eV": {"r²SCAN+rVV10": 3.72, "HSE06-D3(BJ)": 4.32}, "band_edges_from_the_vacuum_eV": {"r²SCAN+rVV10": {"highest_filled": -4.53, "lowest_empty": -0.81}, "HSE06-D3(BJ)": {"highest_filled": -5.19, "lowest_empty": -0.87}}, "dipole_e_Å": 0.48}, {"state": "the first arriving gas", "is": "a molecule of H₂O", "lengths_Å": {"O108–H109": 0.96}, "stiff_vibrations_per_cm": [1629, 3778, 3882], "bonded_neighbours_Å": {"O108": "H109 0.96, H110 0.96", "H109": "O108 0.96"}, "bader_charges_e": {"O108": -1.25, "H109": 0.62}, "homo_lumo_gap_eV": {"r²SCAN+rVV10": 7.19, "HSE06-D3(BJ)": 7.95}}, {"state": "the second arriving gas", "is": "a molecule of H₂O", "lengths_Å": {"O111–H112": 0.96}, "stiff_vibrations_per_cm": [1629, 3778, 3882], "bonded_neighbours_Å": {"O111": "H112 0.96, H113 0.96", "H112": "O111 0.96"}, "bader_charges_e": {"O111": -1.25, "H112": 0.62}, "homo_lumo_gap_eV": {"r²SCAN+rVV10": 7.19, "HSE06-D3(BJ)": 7.95}}, {"state": "the adsorbed complex", "is": "a minimum off the path, the lowest that was found with the gas whole, which may lie at another site", "energy_eV": -1.21, "lengths_Å": {"O111–H109": 1.68, "O108–H109": 0.99, "O111–H112": 1.0, "H112–N94": 1.79, "O108–H104": 1.77}, "stiff_vibrations_per_cm": [1635, 1688, 3081, 3249, 3449, 3648, 3739, 3847], "bonded_neighbours_Å": {"N94": "H96 1.02, H95 1.02, Si62 1.75", "H104": "O103 0.98", "O108": "H110 0.96, H109 0.99", "H109": "O108 0.99", "O111": "H113 0.97, H112 1.00", "H112": "O111 1.00"}, "bader_charges_e": {"N94": -1.67, "H104": 0.68, "O108": -1.3, "H109": 0.66, "O111": -1.32, "H112": 0.66, "sum over the atoms from the gas": -0.03}, "gap_eV": {"r²SCAN+rVV10": 3.85, "HSE06-D3(BJ)": 4.48}, "dipole_e_Å": 0.38}, {"state": "the path's start", "is": "a minimum", "energy_eV": -1.06, "lengths_Å": {"Si71–O108": 3.33, "O111–H109": 1.74, "N70–H112": 1.88, "O108–H109": 0.98, "O111–H112": 0.99, "Si71–N70": 1.76}}, {"state": "saddle 1", "is": "a saddle", "energy_eV": -0.43, "lengths_Å": {"Si71–O108": 3.0, "O111–H109": 1.14, "N70–H112": 1.12, "O108–H109": 1.3, "O111–H112": 1.49, "Si71–N70": 1.86}, "angles_deg": {"H109–O108–Si71": 86, "N70–Si71–O108": 87, "O108–H109–O111": 167, "H112–O111–H109": 95, "O111–H112–N70": 166, "Si71–N70–H112": 103}, "imaginary_wavenumber_per_cm": 308, "bonded_neighbours_Å": {"N70": "H112 1.12, Si69 1.80, Si60 1.82, Si71 1.86", "Si71": "O105 1.62, O103 1.63, N66 1.72, N70 1.86", "O108": "H110 0.96", "H109": "O111 1.14", "O111": "H113 0.96, H109 1.14", "H112": "N70 1.12"}, "bader_charges_e": {"N70": -2.16, "Si71": 3.14, "O108": -1.33, "H109": 0.66, "O111": -1.31, "H112": 0.56}, "gap_eV": {"r²SCAN+rVV10": 4.01, "HSE06-D3(BJ)": 4.73}, "dipole_e_Å": 0.09}, {"state": "intermediate 1", "is": "a minimum", "energy_eV": -0.44, "lengths_Å": {"Si71–O108": 2.95, "O111–H109": 1.05, "N70–H112": 1.07, "O108–H109": 1.48, "O111–H112": 1.66, "Si71–N70": 1.88}}, {"state": "saddle 2", "is": "a saddle", "energy_eV": 0.09, "lengths_Å": {"Si71–O108": 2.21, "O111–H109": 1.0, "N70–H112": 1.03, "O108–H109": 1.64, "O111–H112": 2.06, "Si71–N70": 1.88}, "angles_deg": {"H109–O108–Si71": 123, "N70–Si71–O108": 77, "O108–H109–O111": 158, "H112–O111–H109": 64, "O111–H112–N70": 141, "Si71–N70–H112": 102}, "imaginary_wavenumber_per_cm": 202, "stiff_vibrations_per_cm": [1641, 3003, 3273, 3635, 3669, 3790, 3829], "bonded_neighbours_Å": {"N70": "H112 1.03, Si69 1.83, Si60 1.84, Si71 1.88", "Si71": "O105 1.64, O103 1.66, O108 2.21, N66 1.80, N70 1.88", "O108": "H110 0.96, Si71 2.21", "H109": "O111 1.00", "O111": "H113 0.96, H109 1.00", "H112": "N70 1.03"}, "bader_charges_e": {"N70": -2.08, "Si71": 3.14, "O108": -1.36, "H109": 0.68, "O111": -1.33, "H112": 0.52}, "gap_eV": {"r²SCAN+rVV10": 3.82, "HSE06-D3(BJ)": 4.44}, "dipole_e_Å": 0.34}, {"state": "intermediate 2", "is": "a minimum", "energy_eV": 0.01, "lengths_Å": {"Si71–O108": 1.87, "O111–H109": 0.99, "N70–H112": 1.03, "O108–H109": 1.74, "O111–H112": 2.07, "Si71–N70": 1.91}}, {"state": "saddle 3", "is": "a saddle", "energy_eV": 0.17, "lengths_Å": {"Si71–O108": 1.76, "O111–H109": 0.97, "N70–H112": 1.03, "O108–H109": 2.05, "O111–H112": 2.14, "Si71–N70": 2.15}, "angles_deg": {"H109–O108–Si71": 141, "N70–Si71–O108": 75, "O108–H109–O111": 143, "H112–O111–H109": 65, "O111–H112–N70": 165, "Si71–N70–H112": 96}, "stiff_vibrations_per_cm": [1610, 3331, 3636, 3728, 3788, 3804, 3809], "bonded_neighbours_Å": {"N70": "H112 1.03, Si69 1.78, Si60 1.80, Si71 2.15", "Si71": "O105 1.66, O103 1.72, O108 1.76, N66 1.83, N70 2.15", "O108": "H110 0.96, Si71 1.76", "H109": "O111 0.97", "O111": "H113 0.97, H109 0.97", "H112": "N70 1.03"}, "bader_charges_e": {"N70": -2.02, "Si71": 3.14, "O108": -1.42, "H109": 0.66, "O111": -1.31, "H112": 0.49}, "gap_eV": {"r²SCAN+rVV10": 3.6, "HSE06-D3(BJ)": 4.23}, "dipole_e_Å": 0.41}, {"state": "the path's end", "is": "a minimum", "energy_eV": -0.76, "lengths_Å": {"Si71–O108": 1.65, "O111–H109": 0.97, "N70–H112": 1.02, "O108–H109": 2.18, "O111–H112": 2.25, "Si71–N70": 3.08}, "stiff_vibrations_per_cm": [1596, 3354, 3479, 3641, 3771, 3777, 3820], "bonded_neighbours_Å": {"N70": "H112 1.02, Si69 1.70, Si60 1.75", "Si71": "O105 1.63, O108 1.65, O103 1.66, N66 1.75", "O108": "H110 0.98, Si71 1.65", "H109": "O111 0.97", "O111": "H109 0.97, H113 0.97", "H112": "N70 1.02"}, "bader_charges_e": {"N70": -2.0, "Si71": 3.18, "O108": -1.5, "H109": 0.65, "O111": -1.33, "H112": 0.48}, "gap_eV": {"r²SCAN+rVV10": 3.86, "HSE06-D3(BJ)": 4.57}, "dipole_e_Å": 0.12}, {"state": "the surface after the step", "is": "a minimum", "lengths_Å": {"Si71–O108": 1.64, "N70–H112": 1.01, "Si71–N70": 3.25}, "stiff_vibrations_per_cm": [3558, 3569, 3812, 3824], "bonded_neighbours_Å": {"N70": "H112 1.01, Si69 1.70, Si60 1.74", "Si71": "O105 1.64, O108 1.64, O103 1.67, N66 1.73", "O108": "H110 0.97, Si71 1.64", "H112": "N70 1.01"}, "bader_charges_e": {"N70": -2.02, "Si71": 3.18, "O108": -1.5, "H112": 0.49}, "gap_eV": {"r²SCAN+rVV10": 3.69, "HSE06-D3(BJ)": 4.28}, "band_edges_from_the_vacuum_eV": {"r²SCAN+rVV10": {"highest_filled": -4.54, "lowest_empty": -0.85}, "HSE06-D3(BJ)": {"highest_filled": -5.19, "lowest_empty": -0.91}}, "dipole_e_Å": 0.47}, {"state": "the leaving gas", "is": "a molecule of H₂O", "lengths_Å": {"O111–H109": 0.96}, "stiff_vibrations_per_cm": [1628, 3778, 3881], "bonded_neighbours_Å": {"H109": "O111 0.96", "O111": "H109 0.96, H113 0.96"}, "bader_charges_e": {"H109": 0.63, "O111": -1.24}, "homo_lumo_gap_eV": {"r²SCAN+rVV10": 7.2, "HSE06-D3(BJ)": 7.95}}]}, "structures": {"about": "Positions in Å of the reacting groups and the atoms that hold them, with the vacuum along +z. The minima and saddles are r²SCAN+rVV10's. The slab is periodic in its plane, so two bonded atoms may be printed a cell apart.", "the path's start": "Si60 4.53 10.66 12.20; N66 2.90 13.49 12.64; Si69 2.23 9.43 12.87; N70 3.28 10.71 13.46; Si71 2.86 12.35 13.95; O103 3.98 12.85 15.05; O105 1.38 12.28 14.68; O108 3.15 11.11 17.02; H109 3.64 10.31 16.73; H110 3.14 11.09 17.98; O111 4.29 9.14 15.62; H112 4.04 9.69 14.83; H113 5.16 8.77 15.41", "saddle 1": "Si60 4.56 10.65 12.17; N66 2.89 13.49 12.61; Si69 2.21 9.40 12.85; N70 3.28 10.70 13.47; Si71 2.81 12.43 13.96; O103 3.95 12.83 15.05; O105 1.36 12.30 14.69; O108 2.65 11.42 16.78; H109 3.27 10.36 16.34; H110 2.45 11.38 17.71; O111 3.80 9.56 15.73; H112 3.66 10.27 14.43; H113 4.70 9.51 16.06", "saddle 2": "Si60 4.59 10.66 12.13; N66 2.87 13.44 12.65; Si69 2.23 9.39 12.85; N70 3.33 10.71 13.47; Si71 2.85 12.41 14.12; O103 4.08 13.16 14.93; O105 1.26 12.46 14.55; O108 2.94 11.18 15.95; H109 3.22 9.57 15.95; H110 2.67 11.59 16.78; O111 3.47 8.67 15.57; H112 3.74 10.27 14.31; H113 4.31 8.44 15.98", "saddle 3": "Si60 4.56 10.66 12.16; N66 2.89 13.46 12.68; Si69 2.23 9.41 12.82; N70 3.31 10.68 13.45; Si71 3.04 12.64 14.30; O103 3.89 14.01 14.88; O105 1.45 12.55 14.74; O108 3.74 11.67 15.59; H109 4.73 9.90 15.91; H110 3.89 12.17 16.40; O111 4.72 8.96 15.68; H112 3.72 10.25 14.29; H113 5.59 8.75 15.31", "the path's end": "Si60 4.47 10.64 12.23; N66 3.06 13.77 12.84; Si69 2.20 9.30 12.88; N70 3.25 10.51 13.48; Si71 3.31 13.41 14.53; O103 3.81 14.83 15.23; O105 1.94 12.85 15.22; O108 4.52 12.38 14.98; H109 5.40 10.52 15.68; H110 5.42 12.70 14.79; O111 5.31 9.55 15.68; H112 3.63 10.33 14.40; H113 6.14 9.18 15.37"}, "run_times": ["relaxations with the learned potential PET-MAD and D3(BJ), 2 runs (104 to 107 atoms): 159 to 449 s each on 8 vCPUs (AMD EPYC).", "r²SCAN+rVV10 relaxation in VASP, with the learned potential PET-MAD choosing the steps, 18 runs (104 to 113 atoms): 166 to 907 s each on 32 vCPUs (AMD EPYC, Intel Xeon).", "r²SCAN+rVV10 single point in VASP, after a rough start in RPBE, 25 runs (104 to 113 atoms): 156 to 335 s each on 32 vCPUs (AMD EPYC, Intel Xeon).", "search for the lowest product with the learned potential PET-MAD and D3(BJ), 3 runs (107 to 113 atoms): 537 to 1,192 s each on 16 vCPUs (AMD EPYC, Intel Xeon).", "r²SCAN+rVV10 relaxation of a molecule in VASP, with the learned potential PET-MAD choosing the steps, 2 runs (3 atoms): 79 to 133 s each on 8 vCPUs (AMD EPYC).", "r²SCAN+rVV10 single point of a molecule in VASP, after a rough start in RPBE, 2 runs (3 atoms): 91 to 119 s each on 8 vCPUs (AMD EPYC).", "search for the step's paths with the learned potential PET-MAD and D3(BJ) (113 atoms): 7,363 s on 16 vCPUs (Intel Xeon).", "starts for a second search with the learned potential PET-MAD and D3(BJ) (113 atoms): 355 s on 8 vCPUs (AMD EPYC).", "searches for saddles and their ends with a learned potential, and not DFT (113 atoms): 152 s on one shared H100.", "single points on a second search's paths with the learned potential PET-MAD and D3(BJ) (113 atoms): 275 s on 4 vCPUs (AMD EPYC).", "r²SCAN+rVV10 search for saddles and their ends in VASP, with the learned potential PET-MAD choosing the steps (113 atoms): 7,703 s on 32 vCPUs (AMD EPYC).", "first guesses at the step's saddles with the learned potential PET-MAD and D3(BJ) (110 atoms): 358 s on 16 vCPUs (Intel Xeon).", "relaxations with a learned potential, and not DFT (110 atoms): 61 s on one shared H100.", "checks of the proposed structures with the learned potential PET-MAD and D3(BJ) (110 atoms): 41 s on 8 vCPUs (AMD EPYC).", "rev-vdW-DF2 single point in VASP, after a rough start in RPBE, 8 runs (107 to 113 atoms): 122 to 163 s each on 16 vCPUs (AMD EPYC, Intel Xeon).", "RPBE single point in VASP, after a rough start in RPBE, 8 runs (107 to 113 atoms): 100 to 129 s each on 16 vCPUs (AMD EPYC, Intel Xeon).", "HSE06-D3(BJ) single point in VASP, after a rough start in RPBE, 8 runs (107 to 113 atoms): 137 to 286 s each on 32 vCPUs (AMD EPYC, Intel Xeon).", "rev-vdW-DF2 single point of a molecule in VASP, after a rough start in RPBE, 2 runs (3 atoms): 26 to 38 s each on 8 vCPUs (AMD EPYC, Intel Xeon).", "RPBE single point of a molecule in VASP, after a rough start in RPBE, 2 runs (3 atoms): 19 to 27 s each on 8 vCPUs (AMD EPYC, Intel Xeon).", "HSE06-D3(BJ) single point of a molecule in VASP, after a rough start in RPBE, 2 runs (3 atoms): 22 to 25 s each on 8 vCPUs (AMD EPYC, Intel Xeon).", "r²SCAN+rVV10 force constants by finite differences in VASP, 7 runs (107 to 113 atoms): 2,760 to 6,637 s each on 32 vCPUs (AMD EPYC, Intel Xeon).", "r²SCAN+rVV10 force constants by finite differences in VASP, 2 runs (3 atoms): 425 to 657 s each on 8 vCPUs (AMD EPYC, Intel Xeon).", "search for adsorbed complexes with the learned potential PET-MAD and D3(BJ), 2 runs (113 atoms): 823 to 882 s each on 16 vCPUs (Intel Xeon)."]}